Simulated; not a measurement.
{"formula": "SiBr2", "space_group": "C2/c", "property": "relaxed structure and formation energy", "method": {"name": "r²SCAN+rVV10", "program": "dft", "known_error": "On crystals of molecules or chains in our tests, it missed measured formation enthalpies by 0.07 eV per atom and volumes by 3% on average. Its competing phases and elements may have used any of our builds. Put on one zero, their energies agreed within 0.13 meV per atom in nine of ten, but about one magnetic run in fifty ended in another state."}, "notes": ["A learned potential took the relaxation's first steps, and DFT finished it. No distortion of lower symmetry was looked for, except any that an order of spins or orbitals brings, so the crystal may be unstable against one.", "The hull is built from a list of measured and predicted phases of these elements, in the same method. Most of those were relaxed by a learned potential and then loosely by DFT, which in a few left the potential's cell as it was.", "The cohesive energy is relative to free atoms, and not to free molecules.", "A label such as Si1 counts that element's sites, in the structure's order.", "In a crystal of molecules, the gap in r²SCAN+rVV10 was typically 35 to 45% narrower than by G₀W₀ in our tests."], "structure": {"cell": {"a": 18.222, "b": 10.004, "c": 14.162, "beta": 110.7}, "sites": [["Si", "8f", 0.1233, 0.2003, 0.4878], ["Si", "8f", 0.15, 0.3993, 0.4171], ["Si", "8f", 0.2187, 0.0356, 0.503], ["Br", "8f", 0.0097, 0.1138, 0.3927], ["Br", "8f", 0.073, 0.4386, 0.9341], ["Br", "8f", 0.1229, 0.2537, 0.6396], ["Br", "8f", 0.1323, 0.37, 0.2555], ["Br", "8f", 0.1977, 0.1369, 0.0881], ["Br", "8f", 0.2023, 0.0175, 0.8449]], "relaxed_in": "r²SCAN+rVV10", "before_relaxation": {"source": "a measured one from the Crystallography Open Database", "space_group": "C2/c", "cell": {"a": 18.324, "b": 10.081, "c": 14.28, "beta": 110.01}, "sites": [["Si", "8f", 0.1256, 0.2048, 0.4911], ["Si", "8f", 0.1535, 0.3998, 0.4207], ["Si", "8f", 0.2167, 0.0365, 0.5043], ["Br", "8f", 0.0117, 0.1277, 0.3986], ["Br", "8f", 0.0775, 0.4403, 0.9366], ["Br", "8f", 0.1256, 0.2557, 0.6407], ["Br", "8f", 0.1354, 0.3662, 0.2621], ["Br", "8f", 0.1951, 0.1293, 0.0907], ["Br", "8f", 0.2001, 0.0236, 0.8503]]}}, "values": {"formation_energy_eV_per_atom": -0.69, "energy_above_hull_meV_per_atom": 50, "cohesive_energy_eV_per_atom": 3.28, "band_gap_eV": 2.59, "gap_is_direct": false, "least_direct_gap_eV": 2.61, "density_g_per_cm3": 3.1, "volume_Å3_per_atom": 33.54, "magnetic_order": "none", "dimensions_of_bonding": 0, "is_polar": false, "nearest_neighbours_Å": {"Si–Br": 2.21}, "neighbours": {"Si1, Si2 and Si3": "2 Br at 2.21 to 2.22 Å and 2 Si at 2.35 to 2.36 Å", "Br1, Br2, Br3, Br4, Br5 and Br6": "1 Si at 2.21 to 2.22 Å"}, "lowest_mixture_of_other_formulas": [{"formula": "SiBr4", "space_group": "Pa-3", "share_of_atoms": 0.833, "formation_energy_eV_per_atom": -0.888, "structure_is_from": "the Materials Project"}, {"formula": "Si", "share_of_atoms": 0.167}], "energy_above_that_mixture_meV_per_atom": 50}, "measured": ["Measured at 250 K: a = 18.324 Å, b = 10.081 Å, c = 14.280 Å and β = 110.01° (Dai et al., Organometallics, 2010; COD 4065684). The relaxed volume is 2.6% smaller. In the measured cell, the relaxed fractional coordinates put every atom within 0.17 Å of its measured place.", "Measured: volume 34.42 Å³/atom (250 K, diffraction)."], "notes_on_the_results": {"notes": ["The strongest bonds, judged by their lengths, form separate Si₆Br₁₂ groups, and the shortest contact between those is Br–Br at 3.63 Å.", "The formation energy is relative to diamond Si and solid Br₂.", "Another structure of this formula, one from the Materials Project in space group P2_1/c, made of separate Si₅Br₁₀ molecules, lies 9 meV per atom above the crystal.", "The relaxed crystal is itself among the listed phases, one from the Materials Project, and the Materials Project or the COD lists a sample in its space group.", "No moments survive from a start with parallel spins.", "The band gap is indirect, from a point near k = (0.33, 0.17, −0.44) to Γ. At their nearest, the two edges' k-points lie 0.23 Å⁻¹ apart. The least direct gap lies at Γ. Here k is in the reciprocal axes of the conventional cell."]}, "run_times": {"relaxation_and_ground_state": ["The learned potential PET-MAD, first guess at the structure, which DFT may not use (36 atoms): 8 s on 4 vCPUs (Intel Xeon).", "r²SCAN+rVV10 single point (36 atoms, 15 k-points, spin-polarised): 13 s on 16 vCPUs (AMD EPYC).", "r²SCAN+rVV10 relaxation, 2 runs (36 atoms): 17 s (15 k-points, 7 steps) and 26 s (30 k-points, 2 steps) on 16 vCPUs.", "r²SCAN+rVV10 single point with band energies, 2 runs (36 atoms, 15 k-points): 20 s (bands at 35 k-points) and 25 s (bands at 20 k-points) on 16 vCPUs (Intel Xeon).", "Together these used 27 vCPU-minutes."]}}